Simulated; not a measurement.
{"formula": "PuPd2PH", "space_group": "Cmcm", "property": "magnetic ground state among collinear orders", "method": {"name": "r²SCAN", "program": "dft", "known_error": "On compounds of Ce, Yb and the actinides in our tests, it told rightly whether a magnet has a net moment or is an antiferromagnet in 29 of 41, and gave moments to 30 of 43 that have no magnetic order."}, "notes": ["The moments are spins alone, and a site's is that within a sphere whose radius is about 0.4 of its atom's shortest bond.", "The values with spin–orbit coupling rest on a further run, with no atom moved and the spins started along c. All the others leave it out. A small change in an actinide's spin doesn't show that the coupling matters little.", "A partly filled 5f shell has several states in r²SCAN, and a calculation can end in one that is up to 0.1 eV per atom above the lowest, with another gap and another ranking of the magnetic orders. In our tests, r²SCAN's volumes for metals with moments on plutonium ran from 6% too small to 10% too large.", "The moments on plutonium are the spins alone, without the orbital moment, which opposes the spin and is usually as large or larger. The real moments on plutonium, and their order, may be quite different, and in many such metals they vanish. With five 5f electrons plutonium's real moment is about 1 μB at most, and with six it is zero, so a larger spin here doesn't mean a larger real moment.", "DFT can miss strong correlation in the 5f bands of plutonium, so the real states at the Fermi level may be quite different.", "r²SCAN can give a metal moments that are too large, or that the real one lacks, and can choose the wrong order."], "caution": "Some of these results are doubtful; see the notes after them.", "values": {"magnetic_order": "antiferromagnetic", "kind_of_order_is_decided_in_this_method": true, "net_moment_μB_per_formula_unit": 0.0, "site_moments_μB": {"Pu": [4.83, -4.83]}, "with_spin_orbit": {"sizes_of_spin_moments_μB": {"Pu": 4.63}}, "without_it_on_the_same_k_points": {"sizes_of_spin_moments_μB": {"Pu": 4.82}}, "list_of_orders": [{"order": "the ground state's order (spins opposed in none of the Pu–Pu pairs at 3.80 Å, none at 3.95 Å and all at 5.59 Å)", "energy_meV_per_magnetic_atom": -26}, {"order": "spins opposed in half of the Pu–Pu pairs at 3.80 Å, none at 3.95 Å and all at 5.59 Å", "energy_meV_per_magnetic_atom": -22}, {"order": "spins opposed in none of the Pu–Pu pairs at 3.80 Å, all at 3.95 Å and half at 5.59 Å", "energy_meV_per_magnetic_atom": -10.1}, {"order": "spins opposed in all of the Pu–Pu pairs at 3.80 Å, none at 3.95 Å and all at 5.59 Å", "energy_meV_per_magnetic_atom": -9.3}, {"order": "parallel spins", "energy_meV_per_magnetic_atom": 0}]}, "structure": {"cell": {"a": 3.937, "b": 10.442, "c": 7.332}, "sites": [["Pu", "4c", 0, 0.4498, 0.25], ["Pd", "8f", 0, 0.1641, 0.062], ["P", "4c", 0, 0.7336, 0.25], ["H", "4a", 0, 0, 0]], "relaxed_in": "r²SCAN", "starting_structure": "a calculated one from the Alexandria database"}, "ground_state": {"method": "r²SCAN", "program": "dft", "energy_above_hull_meV_per_atom": 42}, "notes_on_the_results": {"notes": ["By their coarse meshes of k-points, the list's energies can be several meV off.", "Spins are parallel out to 5.48 Å, and opposed in all of the Pu–Pu pairs at 5.58 Å and in all at 5.89 Å. The spins form alternating (100) layers, 2.0 Å apart.", "This is the lowest state found from nine collinear starts. The list's distances and energies, per Pu, are from rougher runs with fewer k-points, on the structure relaxed from parallel spins. With the two compared states relaxed and with the full k-points, this state lies 9.0 meV per Pu below parallel spins. The list leaves out further states, from −8.5 up."]}}